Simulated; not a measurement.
{"formula": "AgMg2AlSe4", "space_group": "I-42m", "property": "Seebeck coefficient against doping and temperature", "of": {"carriers": "holes"}, "method": {"name": "Boltzmann equation at a constant relaxation time, on r²SCAN's bands with spin–orbit coupling and without rVV10", "program": "The DFT code and BoltzTraP2 26.3.1"}, "notes": ["BoltzTraP2 interpolated the bands from 160 k-points that symmetry leaves distinct, and misses further points near the edges by about 2 meV.", "Each mass is that of one parabolic band with as many holes and the same conductivity or Seebeck coefficient.", "The values without an axis are for grains of all orientations side by side.", "While one sign of carrier conducts, the coefficient depends on how the relaxation time changes with energy, and not on its length. The second set of values has scattering in proportion to the density of states, which in doped crystals missed measurements by more, nearly always falling short, and sometimes had the wrong sign.", "Doping only moves the Fermi level in the static crystal's bands, which is crude at 10²¹ per cm³. Phonon drag and polarons are left out, and whether the crystal can be so doped or so heated isn't calculated.", "The remaining notes are on the crystal's structure and ground state.", "r²SCAN+rVV10 puts Cu's and Ag's filled d levels too high, so such a compound's gap is typically 0.6 to 1.1 eV too narrow, and can close."], "caution": "Some of these results are doubtful; see the notes after them.", "structure": {"cell": {"a": 5.972, "c": 11.287}, "sites": [["Ag", "2a", 0, 0, 0], ["Mg", "4d", 0, 0.5, 0.25], ["Al", "2b", 0, 0, 0.5], ["Se", "8i", 0.2305, 0.2305, 0.3775]], "relaxed_in": "r²SCAN+rVV10", "starting_structure": "a calculated one from the Alexandria database"}, "values": {"net_doping_per_cm3": [1e+18, 1e+19, 1e+20, 1e+21], "seebeck_coefficient_microvolt_per_K": {"300 K": [734, 536, 340, 155], "600 K": [794, 595, 397, 198], "900 K": [824, 625, 427, 228]}, "seebeck_coefficient_with_scattering_by_density_of_states_microvolt_per_K": {"300 K": [640, 442, 254, 115], "600 K": [764, 566, 370, 187], "900 K": [823, 625, 428, 237]}, "seebeck_coefficient_by_axis_microvolt_per_K": {"a": {"300 K": [737, 539, 343, 157], "600 K": [794, 596, 398, 199], "900 K": [826, 627, 429, 230]}, "c": {"300 K": [720, 522, 327, 146], "600 K": [788, 589, 391, 194], "900 K": [812, 613, 415, 214]}}, "conductivity_over_relaxation_time_1e18_per_ohm_m_s": {"300 K": [0.011, 0.11, 1.1, 9.8], "600 K": [0.0083, 0.083, 0.82, 7.7], "900 K": [0.0069, 0.069, 0.68, 6.5]}, "conductivity_over_relaxation_time_by_axis_1e18_per_ohm_m_s": {"a": {"300 K": [0.014, 0.14, 1.4, 12], "600 K": [0.011, 0.11, 1.1, 9.9], "900 K": [0.0088, 0.088, 0.88, 8.4]}, "c": {"300 K": [0.0053, 0.053, 0.51, 4.4], "600 K": [0.0037, 0.037, 0.37, 3.4], "900 K": [0.003, 0.03, 0.3, 2.8]}}, "fermi_level_below_the_valence_band_top_eV": {"300 K": [-0.15, -0.09, -0.03, 0.04], "600 K": [-0.36, -0.25, -0.13, 0.01], "900 K": [-0.59, -0.41, -0.24, -0.05]}, "conductivity_mass_in_electron_masses": {"300 K": [2.6, 2.6, 2.6, 2.9], "600 K": [3.4, 3.4, 3.4, 3.6], "900 K": [4.1, 4.1, 4.1, 4.3]}, "seebeck_mass_in_electron_masses": {"300 K": [6.5, 6.5, 6.5, 6.4], "600 K": [5.1, 5.1, 5.1, 4.7], "900 K": [4.3, 4.3, 4.3, 4.1]}, "highest_power_factor_over_relaxation_time_1e10_W_per_m_K2_s": {"300 K": 24, "600 K": 30, "900 K": 34}, "doping_at_that_power_factor_per_cm3": {"300 K": 9e+20, "600 K": 1e+21, "900 K": 1e+21}, "seebeck_coefficient_at_that_power_factor_microvolt_per_K": {"300 K": 167, "600 K": 198, "900 K": 228}, "gap_of_these_bands_eV": 2.41}, "ground_state": {"method": "r²SCAN+rVV10", "program": "dft", "energy_above_hull_meV_per_atom": 10, "magnetic_order": "none"}, "notes_on_the_results": {"notes": ["The bands have a gap of 2.41 eV, against a gap of 2.43 eV without spin–orbit coupling.", "Within 0.3 eV of their top, the valence bands have maxima at a point near k = (0.58, 0, 0) (4 valleys, with one spin), at a point near k = (0.58, 0, 0) (4 valleys, with one spin, 0.02 eV lower), at Γ (one valley, 0.03 eV lower) and at Γ (one valley, 0.15 eV lower). Here k is in the reciprocal axes of the conventional cell. Valleys with a barrier of under 15 meV between them count as one. Where the coupling parts the spins, a valley that is named for a point may lie beside it.", "The highest power factor is sought among the dopings of 10¹⁷ to 10²¹ per cm³ that give the coefficient the carriers' own sign, and leave the Fermi level within 0.5 eV of the gap. At 600 and 900 K it is still rising at one of those limits."], "on_the_method": {"known_error": "In our only tests with gaps over 1 eV in r²SCAN, on three oxides and TiCoSb, whose gaps reach 2.2 eV, it fell short of all 14 measured coefficients, typically by a third."}}, "run_times": {"this_property": ["r²SCAN single point, 2 runs (8 atoms): 6 s (75 k-points) and 15 s (200 k-points) on 4 vCPUs (Intel Xeon).", "r²SCAN single point with band energies, 2 runs (8 atoms, 75 k-points): 6 s (bands at 10 k-points) and 13 s (bands at 50 k-points) on 4 vCPUs (Intel Xeon).", "r²SCAN+SOC single point with band energies, 3 runs (8 atoms, 75 k-points): from 13 s (bands at 28 k-points) to 36 s (bands at 138 k-points) on 16 vCPUs (AMD EPYC), summing to 65 s.", "r²SCAN+SOC single point with band energies (8 atoms, 75 k-points, bands at 3 k-points): 24 s on 4 vCPUs (AMD EPYC).", "BoltzTraP2, band interpolation and Boltzmann transport (8 atoms, 12 bands, 160 irreducible k-points): 8 s on 4 vCPUs (AMD EPYC).", "BoltzTraP2, band interpolation and search for valleys (8 atoms, 12 bands, 160 irreducible k-points): 7 s on 4 vCPUs (AMD EPYC).", "Together these used 23 vCPU-minutes."]}}